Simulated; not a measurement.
{"formula": "ZrNiPdSn", "space_group": "F-43m", "property": "Bader charges", "method": {"name": "r²SCAN, with Bader's analysis of the density", "program": "our DFT code", "known_error": "In our tests on over 100 crystals, our DFT code's and VASP's mean charges of an element differed by 0.01 e in the median, and by about 0.3 e at most, in perchlorates, where our DFT code's match a calculation with all the electrons."}, "notes": ["A Bader charge is not an oxidation state: in a salt it's usually smaller, and in an alloy it also counts how the atoms share the space.", "Our own script averages the atoms' charges, and gives any maximum of the density on a bond between two like atoms of a non-metal or metalloid to those atoms.", "Electrons between the atoms, as in an electride, count as an atom's unless the density has a maximum there.", "The values leave out spin–orbit coupling."], "values": {"mean_charges_e": {"Zr": 1.6, "Ni": -0.63, "Pd": -0.99, "Sn": 0.01}, "mean_basin_volumes_Å3": {"Zr": 13.6, "Ni": 15.2, "Pd": 18.8, "Sn": 19.3}}, "structure": {"cell": {"a": 6.445}, "sites": [["Zr", "4a", 0, 0, 0], ["Ni", "4c", 0.25, 0.25, 0.25], ["Pd", "4d", 0.75, 0.75, 0.75], ["Sn", "4b", 0.5, 0.5, 0.5]], "relaxed_in": "r²SCAN", "starting_structure": "a calculated one from the Alexandria database"}, "ground_state": {"method": "r²SCAN", "program": "our DFT code", "energy_above_hull_meV_per_atom": 118, "magnetic_order": "none"}, "run_times": {"this_property": ["Our DFT code, r²SCAN single point with Bader charges (4 atoms, 15×15×15 k-mesh): 28 s on 4 vCPUs (Intel Xeon)."]}}